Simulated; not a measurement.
{"formula": "Rb2CeSe3", "space_group": "C2/m", "property": "refractive index and optical absorption", "method": {"name": "r²SCAN+rVV10 by independent particles, moved to HSE06's gap, without excitons, local fields, phonons or spin–orbit coupling", "program": "dft", "known_error": "In our tests on 54 crystals with direct gaps over 1.2 eV, it missed the refractive index measured below the gap by 3% on average, while Abbe numbers were about a quarter too high, and absorption near the edge was often only half the measured."}, "notes": ["r²SCAN+rVV10 misplaces the f levels of Ce, so the transitions from or to them are unreliable.", "The onsets share the error of HSE06's gap. In our three tests on gaps that end in an empty f level, HSE06 without spin–orbit coupling lay 0 to 1.1 eV above the measured optical gap.", "The remaining notes are on the crystal's structure and ground state.", "r²SCAN leaves the 4f electron of trivalent Ce at the Fermi level, which can make an insulator a metal. A partly filled 4f shell has several states in r²SCAN, and a calculation can end in one that is up to 0.1 eV per atom above the lowest.", "The gap in r²SCAN+rVV10 is typically 20 to 30% too narrow, by our tests."], "caution": "Some of these results are doubtful; see the notes after them.", "values": {"refractive_index_at_long_wavelengths": 2.36, "electronic_permittivity": 5.57, "refractive_index_at_589_nm": 3.45, "refractive_index_at_589_nm_by_polarisation": {"perpendicular to the ab plane": 2.73, "along a": 3.75, "along b": 3.78}, "birefringence_at_long_wavelengths": 0.195, "birefringence_at_589_nm": 1.042, "abbe_number": null, "onset_of_direct_absorption_at_1_per_μm_eV": 2.04, "onset_above_band_gap_eV": 0.13, "onset_of_direct_absorption_at_10_per_μm_eV": 2.13, "direct_absorption_at_589_nm_per_μm": 5.4, "efficiency_of_an_ideal_solar_cell_0.5_μm_thick_by_direct_absorption_percent": 20.6}, "structure": {"cell": {"a": 7.703, "b": 13.304, "c": 8.256, "beta": 108.28}, "sites": [["Rb", "2a", 0, 0, 0], ["Rb", "2d", 0, 0.5, 0.5], ["Rb", "4g", 0, 0.3484, 0], ["Ce", "4h", 0, 0.168, 0.5], ["Se", "4i", 0.1899, 0, 0.6992], ["Se", "8j", 0.2404, 0.1898, 0.2949]], "relaxed_in": "r²SCAN+rVV10", "starting_structure": "a calculated one, made by putting other elements into a structure from the Materials Project or the Crystallography Open Database and relaxing it with the learned potential PET-OMat"}, "ground_state": {"method": "r²SCAN+rVV10", "program": "dft", "energy_above_hull_meV_per_atom": 2, "magnetic_order": "none"}, "notes_on_the_results": {"notes": ["Every transition is moved up by 0.74 eV, which makes the least direct gap 1.91 eV, as in HSE06. That is also its band gap.", "The transition across r²SCAN+rVV10's least direct gap, at Γ, is forbidden or nearly so: its Kane energy 2|p|²/m is under 0.01 eV. The first transition at that point whose mean Kane energy is 1 eV or more lies 2.89 eV higher.", "Some polarisation reaches 1 per μm at 2.03 eV, and at 2.11 eV all of them do, a spread of 0.08 eV. The first polarisation lies along b and the last perpendicular to the ab plane, 90° apart.", "Up to 9 eV, the mean ε₂, smoothed by 0.1 eV, has peaks of 5.7 at 2.4 eV, 4.0 at 4.1 eV, 4.5 at 5.2 eV and 5.2 at 7.6 eV.", "Light of 589 nm lies above the direct gap, so the index there is the real part of a complex one, which we haven't tested and which can change fast with the wavelength. The mean index doesn't rise from 656 nm to 486, where it is 2.82 and 2.34, so it has no Abbe number.", "Sunlight (AM1.5G) offers 16.7 mA/cm² above the band gap of 1.91 eV, of which a film 500 nm thick on a mirror, with no reflection at its front, absorbs 13.9. With only the radiative loss of a perfect absorber with that gap, a film's efficiency would be 20.6%.", "Spin–orbit coupling, which is left out, narrows the band gap by 0.08 eV, and may move the onsets by as much.", "The remaining notes are on the crystal's structure and ground state.", "Its Ce comes out tetravalent, with no moment, which is doubtful in a compound without N, O, F or Cl: in our tests Ce was trivalent in all 30 such compounds that had a gap and a measured structure, though most of their formulas ask for that. So the real crystal, if it exists, may have moments on Ce, and then a narrower gap or none, whatever the method's usual error."]}, "run_times": {"this_property": ["HSE06 single point with band energies (12 atoms, 36 k-points, bands at 4 k-points): 2.4 min on 16 vCPUs (AMD EPYC).", "r²SCAN+rVV10 single point with independent-particle optics (12 atoms, 45 k-points, 172 bands, k·p interpolation between the k-points): 62 s on 4 vCPUs (AMD EPYC).", "r²SCAN+rVV10 single point with independent-particle optics (12 atoms, 45 k-points, 1 k-point for the optics, 45 empty bands): 41 s on 4 vCPUs (AMD EPYC).", "Together these used 46 vCPU-minutes."]}}